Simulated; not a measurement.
{"formula": "Cs3CdI5", "space_group": "Pnma", "property": "relaxed structure and formation energy", "method": {"name": "r²SCAN+rVV10", "program": "our DFT code"}, "notes": ["A learned potential took the relaxation's first steps, and DFT finished it. No distortion of lower symmetry was looked for, except any that an order of spins or orbitals brings, so the crystal may be unstable against one.", "The values with spin–orbit coupling rest on a further run, with no atom moved. All the others leave it out. In our tests on six compounds, our DFT code and VASP differed by 0.01 eV per atom on average in the coupling's effect on the formation energy.", "The hull is built from a list of measured and predicted phases of these elements, in the same method. Most of those were relaxed by a learned potential and then loosely by DFT, which in a few left the potential's cell as it was.", "A label such as Cs1 counts that element's sites, in the structure's order.", "The formation energy is relative to bcc Cs, hcp Cd and solid I₂.", "The gap of a halide in r²SCAN+rVV10 is typically 25 to 35% too narrow, by our tests.", "With spin–orbit coupling a gap in r²SCAN+rVV10 is usually too narrow, so it needn't be nearer the real one than the gap without."], "caution": "Some of these results are doubtful; see the notes after them.", "values": {"formation_energy_eV_per_atom": -1.452, "energy_above_hull_meV_per_atom": 0, "cohesive_energy_eV_per_atom": 2.67, "band_gap_eV": 3.36, "gap_is_direct": true, "least_direct_gap_eV": 3.36, "density_g_per_cm3": 4.42, "volume_Å3_per_atom": 47.78, "magnetic_order": "none", "formation_energy_with_spin_orbit_eV_per_atom": -1.439, "band_gap_with_spin_orbit_eV": 3.13, "least_direct_gap_with_spin_orbit_eV": 3.13, "dimensions_of_bonding": 3, "is_polar": false, "nearest_neighbours_Å": {"Cd–I": 2.77, "Cs–I": 3.7}, "neighbours": {"Cs1": "8 I at 3.70 to 3.94 Å [CsI₈ triangular dodecahedron]", "Cs2": "9 I at 3.80 to 4.32 Å and 1 Cd at 4.18 Å", "Cd": "4 I (2 at 2.77, 1 at 2.78 and 1 at 2.80 Å) [CdI₄ tetrahedron, angles 104 to 120°]", "I1, I3 and I4": "1 Cd at 2.77 to 2.80 Å and 5 Cs at 3.70 to 4.32 Å", "I2": "6 Cs at 3.72 to 4.03 Å"}, "lowest_mixture_of_other_formulas": [{"formula": "Cs2CdI4", "space_group": "P2_1/m", "share_of_atoms": 0.778, "formation_energy_eV_per_atom": -1.352, "structure_is_from": "the Materials Project"}, {"formula": "CsI", "space_group": "Pm-3m", "share_of_atoms": 0.222, "formation_energy_eV_per_atom": -1.802, "structure_is_from": "the Materials Project"}], "energy_above_that_mixture_meV_per_atom": -1}, "structure": {"cell": {"a": 9.924, "b": 11.838, "c": 14.641}, "sites": [["Cs", "4c", 0.0735, 0.25, 0.0513], ["Cs", "8d", 0.074, 0.0135, 0.3283], ["Cd", "4c", 0.1897, 0.25, 0.6068], ["I", "4c", 0.1294, 0.25, 0.7925], ["I", "4c", 0.3156, 0.25, 0.2647], ["I", "4c", 0.4524, 0.25, 0.9963], ["I", "8d", 0.1885, 0.5473, 0.0609]], "relaxed_in": "r²SCAN+rVV10", "before_relaxation": {"source": "a calculated one from the Materials Project", "space_group": "Pnma", "cell": {"a": 10.134, "b": 11.971, "c": 15.055}, "sites": [["Cs", "4c", 0.078, 0.25, 0.05], ["Cs", "8d", 0.0784, 0.0173, 0.3295], ["Cd", "4c", 0.1889, 0.25, 0.6082], ["I", "4c", 0.1294, 0.25, 0.7892], ["I", "4c", 0.3249, 0.25, 0.2641], ["I", "4c", 0.4556, 0.25, 0.9932], ["I", "8d", 0.187, 0.5505, 0.0618]]}}, "notes_on_the_results": {"notes": ["Another structure of this formula, one built by analogy with a form of Cs₃CdBr₅, in space group I4/mcm, lies 1 meV per atom below the crystal, which counts as a tie, and its volume is about 2% smaller.", "The relaxed crystal is itself among the listed phases, one from the Materials Project, and the Materials Project or the COD lists a sample in its space group.", "No moments survive from a start with parallel spins.", "The band gap is direct, at Γ.", "Its band edges weren't searched for again with spin–orbit coupling, so its gap with that may be too wide."], "on_the_method": {"known_error": "On compounds with a large volume per atom in our tests, it missed measured formation enthalpies by 0.06 eV per atom and volumes by 1.7% on average. Its competing phases and elements may have used any of our builds. Put on one zero, their energies agreed within 0.13 meV per atom in nine of ten, but about one magnetic run in fifty ended in another state."}}, "run_times": {"relaxation_and_ground_state": ["The learned potential PET-MAD, first guess at the structure, which DFT may not use (36 atoms): 13 s on 4 vCPUs (AMD EPYC).", "Our DFT code, r²SCAN+rVV10 single point (36 atoms, 8 k-points, spin-polarised): 24 s on 16 vCPUs (AMD EPYC).", "Our DFT code, r²SCAN+rVV10 single point (36 atoms, 4 k-points): 54 s on 4 vCPUs (Intel Xeon).", "Our DFT code, r²SCAN+rVV10 relaxation, 2 runs (36 atoms): 38 s (8 k-points, 6 steps) and 40 s (24 k-points, 2 steps) on 16 vCPUs (AMD EPYC).", "Our DFT code, r²SCAN+rVV10 single point with band energies, 2 runs (36 atoms, 8 k-points): 16 s (bands at 4 k-points) and 45 s (bands at 33 k-points) on 16 vCPUs (AMD EPYC).", "Our DFT code, r²SCAN+rVV10+SOC single point with band energies (36 atoms, 4 k-points, bands at 11 k-points): 85 s on 16 vCPUs (AMD EPYC).", "Together these used 71 vCPU-minutes."]}}